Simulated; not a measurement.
{"compound": "C8H12GeO8", "formula": "C8H12GeO8", "g_per_mol": 308.8, "smiles": "CC(=O)[O][Ge]([O]C(C)=O)([O]C(C)=O)[O]C(C)=O", "crystal": "This packing is hypothetical. The start is the measured structure of C8H12O8Si (at 173 K, Wicke et al., 2002, doi:10.1107/S1600536802012916; COD 2201557), with its Si replaced by Ge. A real crystal of the compound, if there is one, may pack or join in another way, which would probably make it less volatile. As it's used here, it's in P-42_1c and is made of molecules, with 2 C8H12GeO8 in a primitive cell.", "method": "Plane-wave PAW DFT in VASP 6.6.1, at 520 eV, without spin–orbit coupling. rev-vdW-DF2 relaxed the crystal, with its cell and in its starting symmetry unless a mode at Γ proved clearly unstable, and the free molecule. r²SCAN-D4, r²SCAN+rVV10 and, in all but the dearest crystals, PBE0-D4 are single points on those structures. The compound is taken to stay this crystal and to evaporate whole: melting, other crystal forms, the loss of a ligand and decomposition weren't calculated, so a value doesn't show that it can be sublimed. Each molecule is in a cube that keeps it over 9 Å from its images, with a dipole correction. The crystal's k-mesh is 2×2×2 for its energies, in a primitive cell of 7.3×7.3×11.1 Å. PBE0's exact exchange is cut off at 7 Å in both phases. No larger or smaller molecule was tried in the vapour. Every method shares rev-vdW-DF2's harmonic vibrations. The crystal has no thermal expansion or disorder, which overstates the entropy of sublimation and the pressure. The gas is ideal, with one conformer and any mirror image. Above its melting point the real pressure is the liquid's, which is lower. The vibrations come from finite differences, of 0.007 Å in the gas and 0.015 Å in the crystal, in a cell of 232 atoms at one k-point, with Phonopy and no dipole–dipole correction. Imaginary modes count as real, and none as under 8 cm⁻¹. By our own approximation, each group that can turn has a weak further spring, so that its entropy tends to a free rotor's and doesn't grow without limit.", "known_errors": ["In a check against measurements, rev-vdW-DF2 met our marks for enthalpies and temperatures, but missed our mark for changes between like compounds. They're mostly halides, carbonyls, cyclopentadienyls and β-diketonates, with no amide or alkoxide. Some vibrations, single points and gases' shapes were redone after its first scores.", "On 69 measured crystals the enthalpy's mean error was 13% in rev-vdW-DF2, 13% in r²SCAN-D4, 19% in r²SCAN+rVV10 and 11% in PBE0-D4, with biases of +8%, +3%, +17% and +3%. Part of that is the measurements', as two of one compound differ by 13% on average, in the 39 that have several. In rev-vdW-DF2 the change between 92 like pairs was off by 14 kJ/mol (81% of its mean size), with the right sign in 40 of the 53 changes of 10 kJ/mol or more.", "On 29, the kelvins at which a measured pressure is reached were off by 8%, 12%, 8% and 12%, in that order of methods, and the pressures by a mean 1.0, 1.6, 1.0 and 1.7 powers of ten. For the 16 metal-organics, hypothetical packings included, log10 of the calculated pressure over the measured one averaged +1.2, +1.9, +0.1 and +2.4, and 9 M(acac)3's entropies of sublimation were 12 to 20% too high, which r²SCAN+rVV10's high enthalpies offset.", "Hypothetical packings were off by 24% in 25 enthalpies and 15% in 6 temperatures, in rev-vdW-DF2. The worst temperature, ZrBr4's, was off by -44%.", "A second DFT program, our DFT code, repeated 44 early crystals' static energies on the same structures. It differed by a mean 1.5% in r²SCAN+rVV10, but was always lower in rev-vdW-DF2: by 4 to 7% for compounds with carbon, and by up to 18% for halides.", "In small crystals, 680 eV (six tested) or finer grids (five) moved the static energies by 0.6% at most. Another 3 Å on the least vacuum and the mesh's least repeat (eleven) moved them by up to 0.3%, or 2% in SbI3. A larger cell for the vibrations moved six crystals' entropies by up to 1.6%, and their lowest optical modes by up to 7%, but in 39 whose first cell had forces of over 0.04 eV/Å it moved the entropy by up to 6%, and in 17 of those a low mode by 10 to 58%. ", "For a random 30 early molecules of over 35 atoms, a longer search of the gas's shapes, from another seed, gained at most 0.6 kJ/mol (0.3% of the static energy). "], "spin": {"net_unpaired_electrons": "0", "about": "No other spin of the crystal's own molecule was calculated."}, "sublimation": [{"change": "C8H12GeO8, crystal → C8H12GeO8, gas", "static_energy_kJ_per_mol": {"rev-vdW-DF2": 119.4, "r²SCAN-D4": 111.5, "r²SCAN+rVV10": 121.8, "PBE0-D4": 121.2, "range": "10.3 kJ/mol, 9% of their mean size"}, "enthalpy_at_298_K_kJ_per_mol": {"rev-vdW-DF2": 113.6, "r²SCAN-D4": 105.7, "r²SCAN+rVV10": 116.1, "PBE0-D4": 115.4, "range": "10.4 kJ/mol, 9% of their mean size"}, "entropy_at_298_K_and_1_bar_J_per_mol_K": 212, "zero_point_change_kJ_per_mol": -2.5}], "vapour_pressure_over_the_crystal": {"°C": [25, 100, 150, 200], "log10_Pa": {"r²SCAN-D4": [-2.5, 1.2, 3.0, 4.3], "r²SCAN+rVV10": [-4.3, -0.2, 1.7, 3.1], "PBE0-D4": [-4.1, 1.8, 3.2]}, "K_at_which_it_is_133_Pa_(1_Torr)": {"rev-vdW-DF2": 428, "r²SCAN-D4": 397, "r²SCAN+rVV10": 437, "PBE0-D4": 435, "range": "40 K, 9% of their mean size"}}, "parts_of_the_first_static_energy_kJ_per_mol": {"parting_the_rigid_molecules_in_rev-vdW-DF2": 136.5, "their_relaxing_in_the_gas_in_rev-vdW-DF2": -17.1, "the_D4_term_of_r²SCAN-D4": 56.1, "the_D4_term_of_PBE0-D4": 93.9}, "in_rev-vdW-DF2": {"mean_bonds_Å": {"relaxed_crystal": {"Ge–O": 1.806}, "gas": {"Ge–O": 1.888}}, "crystal": {"density_g_per_cm3": 1.71, "short_contacts_between_molecules_Å": {"O···H": 2.28, "O···C": 3.29, "C···H": 3.0}, "lowest_optical_modes_at_Γ_cm-1": "32 32 41 41 48 48 62 62 65 65 69 74", "space_group": "P-42_1c", "hall_symbol": "P -4 2n", "cell_Å_and_degrees": [7.336, 7.336, 11.144, 90.0, 90.0, 90.0], "fractional_sites": "Ge 0.0000 0.0000 0.0000; O 0.3467 0.1676 0.9590; O 0.1608 0.0823 0.1100; C 0.3140 0.1645 0.0669; C 0.4253 0.2486 0.1644; H 0.5630 0.2790 0.1320; H 0.4278 0.1626 0.2451; H 0.3583 0.3775 0.1903"}, "gas": {"C8H12GeO8": {"search": "The learned potential OrbMol-v2 relaxed 48 shaken starts, with any groups turned, and no other isomer tried. DFT relaxed the shape that it has in the crystal's start, and the potential's lowest. The second ended lower, by 8.0 kJ/mol.", "dipole_D": 4.07, "symmetry_within_0.3_Å": {"symmetry_number": 2, "is_chiral": true}, "structure_Å": "Ge 0.015 0.000 -0.272; O -1.721 -0.126 2.162; O 0.286 -1.366 -1.879; O -0.084 1.364 -1.900; O 1.481 0.128 2.332; O -0.720 1.336 0.735; O -1.603 -0.889 -0.899; O 1.689 0.888 -0.725; O 0.638 -1.335 0.809; C -1.411 1.016 1.860; C -0.965 -1.569 -1.806; C 1.152 1.566 -1.695; C 1.205 -1.014 2.001; C -1.716 2.242 2.679; C -1.703 -2.515 -2.687; C 1.980 2.512 -2.494; C 1.421 -2.238 2.849; H -2.429 1.990 3.471; H -2.108 3.048 2.044; H -0.776 2.599 3.127; H -1.015 -3.025 -3.368; H -2.458 -1.956 -3.260; H -2.240 -3.245 -2.065; H 1.368 3.021 -3.244; H 2.447 3.243 -1.819; H 2.792 1.953 -2.982; H 1.878 -3.045 2.260; H 2.046 -1.986 3.712; H 0.438 -2.595 3.195"}}}, "run_times": ["r²SCAN single point on a molecule, to choose its spin, in VASP (29 atoms): 49 s on 16 vCPUs (AMD EPYC).", "rev-vdW-DF2 relaxation of a crystal and its cell in VASP (58 atoms): 192 s on 16 vCPUs (AMD EPYC).", "rev-vdW-DF2 force constants of a crystal by finite differences in VASP, 2 runs (232 atoms): 2,654 to 2,772 s each on 32 vCPUs (AMD EPYC).", "phonons and free energies from the force constants, in Phonopy (58 atoms): 3 s on 4 vCPUs (AMD EPYC).", "single points on a crystal, up to r²SCAN+rVV10, in VASP (58 atoms): 114 s on 16 vCPUs (AMD EPYC).", "single points on a crystal, up to PBE0, in VASP (58 atoms): 503 s on 16 vCPUs (AMD EPYC).", "rev-vdW-DF2 single point on a molecule in its crystal's shape, in VASP (29 atoms): 110 s on 16 vCPUs (AMD EPYC).", "a search of a molecule's shapes, with the learned potential OrbMol-v2 (29 atoms): 139 s on 8 vCPUs (AMD EPYC).", "rev-vdW-DF2 relaxation of a molecule in VASP, 2 runs (29 atoms): 930 to 1,622 s each on 16 vCPUs (Intel Xeon).", "rev-vdW-DF2 force constants of a molecule by finite differences in VASP, 2 runs (29 atoms): 1,921 to 1,998 s each on 16 vCPUs (AMD EPYC).", "single points on a molecule, up to r²SCAN+rVV10, in VASP (29 atoms): 485 s on 16 vCPUs (AMD EPYC).", "single points on a molecule, up to PBE0, in VASP (29 atoms): 437 s on 16 vCPUs (AMD EPYC)."]}